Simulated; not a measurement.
{"formula": "NH4PbI3", "space_group": "Pnma", "property": "effective masses", "method": {"name": "r²SCAN+rVV10 without spin–orbit coupling or phonons, as the bare bands' conductivity masses, averaged over each edge's carriers at 300 K", "program": "The DFT code and BoltzTraP2 26.3.1", "known_error": "Without spin–orbit coupling, masses in compounds of Tl, Pb, Bi, Po or At can be far off, and in our tests on two lead chalcogenides were about four times the measured ones or more."}, "notes": ["A carrier's mass is the harmonic mean over directions.", "The distance to the next band is the least at one k-point, among the states within 0.1 eV of the edge.", "Spin–orbit coupling on its heavy atoms can change the masses markedly.", "Coordinates of k are in the reciprocal axes of the conventional cell.", "The remaining notes are on the crystal's structure and ground state.", "Without spin–orbit coupling, the gap in r²SCAN+rVV10 of a halide of Tl or Pb is typically about 10% too narrow.", "With spin–orbit coupling a gap in r²SCAN+rVV10 is usually too narrow, so it needn't be nearer the real one than the gap without."], "caution": "The crystal's structure or ground state is in some doubt; see the notes after the results.", "structure": {"cell": {"a": 10.471, "b": 4.721, "c": 16.996}, "sites": [["N", "4c", 0.0602, 0.25, 0.1762], ["H", "4c", 0.0332, 0.25, 0.1181], ["H", "4c", -0.0197, 0.25, 0.2111], ["H", "8d", 0.1146, 0.0742, 0.1891], ["Pb", "4c", 0.3344, 0.25, 0.9395], ["I", "4c", 0.2154, 0.25, 0.7715], ["I", "4c", 0.3453, 0.25, 0.507], ["I", "4c", 0.472, 0.25, 0.1139]], "relaxed_in": "r²SCAN+rVV10", "starting_structure": "a measured one from the Crystallography Open Database"}, "values": {"electron_mass_mₑ": 0.51, "electron_masses_by_direction_mₑ": {"along b": 0.22, "along a": 0.75, "along c": 15}, "electron_density_of_states_mass_mₑ": 1.3, "effective_density_of_conduction_states_at_300_K_per_cm3": 3.9e+19, "conduction_bottom_at": "zone-boundary point k = (0.5, 0, 0)", "distance_to_the_next_conduction_band_eV": 0.0, "hole_mass_mₑ": 1.3, "hole_masses_by_direction_mₑ": {"along b": 1.2, "along c": 1.3, "along a": 1.3}, "hole_density_of_states_mass_mₑ": 2.1, "effective_density_of_valence_states_at_300_K_per_cm3": 7.8e+19, "valence_top_at": "near k = (0, 0.17, 0)", "distance_to_the_next_valence_band_eV": 0.0}, "ground_state": {"method": "r²SCAN+rVV10", "program": "dft", "energy_above_hull_meV_per_atom": 2, "magnetic_order": "none"}, "notes_on_the_results": {"notes": ["Two bands meet at the conduction bottom, to within 5 meV.", "The remaining notes are on the crystal's structure and ground state.", "Learned potentials relaxed some other structures of this formula and put them higher, and DFT didn't calculate them, so one may still be lower.", "The ground state's band edges weren't searched for again with spin–orbit coupling, so its gap with that may be too wide."]}, "run_times": {"this_property": ["r²SCAN+rVV10 single point with band energies, 7 runs (36 atoms, 12 k-points): from 9 s (bands at 2 k-points) to 1.7 min (bands at 320 k-points) on 16 vCPUs (AMD EPYC), summing to 6.9 min.", "BoltzTraP2, band interpolation and Boltzmann transport (36 atoms, 8 bands, 619 irreducible k-points): 12 s on 4 vCPUs (AMD EPYC).", "Together these used 1.9 vCPU-hours."]}}